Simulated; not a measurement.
{"formula": "Sr3B2N4", "space_group": "Pm-3m", "property": "band gap under pressure", "method": {"name": "r²SCAN, from cells of slightly less and more volume with the shape and atoms relaxed, at 0 K", "program": "dft", "known_error": "In our tests of r²SCAN on nine mostly stiff crystals without moments, the gap's dE/d ln V was on average 1.0 eV from the measured one and its dE/dP 7 meV per GPa, though a soft crystal's error per GPa can be many times that."}, "notes": ["The remaining notes are on the crystal's structure and ground state.", "The gap in r²SCAN is typically 20 to 30% too narrow, by our tests."], "caution": "The crystal's structure or ground state is in some doubt; see the notes after the results.", "structure": {"cell": {"a": 7.635}, "sites": [["Sr", "1a", 0, 0, 0], ["Sr", "8g", 0.263, 0.263, 0.263], ["B", "3c", 0, 0.5, 0.5], ["B", "3d", 0.5, 0, 0], ["N", "6e", 0.325, 0, 0], ["N", "6f", 0.1753, 0.5, 0.5]], "relaxed_in": "r²SCAN", "starting_structure": "a calculated one from the Materials Project"}, "values": {"gap_slope_with_pressure_meV_per_GPa": 40.8, "gap_slope_with_log_volume_eV": -3.15, "least_direct_gap_slope_with_log_volume_eV": null, "hydrostatic_bulk_modulus_GPa": 77.2}, "ground_state": {"method": "r²SCAN", "program": "dft", "energy_above_hull_meV_per_atom": 7, "band_gap_eV": 2.42, "magnetic_order": "none"}, "notes_on_the_results": {"notes": ["With 2% less and more volume (steps of 0.02 in ln V), and the shape and atoms relaxed, the pressure changes by +1.61 and −1.48 GPa, which is a bulk modulus of 77.2 GPa.", "The r²SCAN gap changes by +63 meV when squeezed and by −63 meV when stretched, so dE/d ln V is −3.15 eV and dE/dP is 40.8 meV per GPa.", "The least direct gap is given no slope, since the cell folds the bands of a smaller one.", "The remaining notes are on the crystal's structure and ground state.", "The crystal lies 7 meV per atom above another structure of this formula, one from OQMD in space group P2_12_12_1."]}, "run_times": {"this_property": ["r²SCAN relaxation in a fixed cell, 3 runs (27 atoms, 5×5×5 k-mesh): from 9 s (2 steps) to 16 s (4 steps) on 16 vCPUs (AMD EPYC), summing to 36 s.", "r²SCAN single point with band energies, 2 runs (27 atoms, 3×3×3 k-mesh, bands at 16 k-points): 19 to 20 s each on 4 vCPUs (AMD EPYC).", "r²SCAN single point with band energies (27 atoms, 3×3×3 k-mesh, bands at 16 k-points): 12 s on 16 vCPUs (AMD EPYC).", "Together these used 15 vCPU-minutes."]}}